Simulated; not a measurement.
{"material": "amorphous Si₆₀Y₄₀ oxide", "family": "silicate glasses and oxynitrides", "design": {"base": "Si", "second": "Y", "second_percent": 40, "third": null, "third_percent": 0, "fourth": null, "fourth_percent": 0, "nitrogen": 0}, "nominal_atomic_percent": {"O": 64.29, "Si": 21.43, "Y": 14.29}, "method": "One cell of this glass, which learned potentials quenched from the melt and DFT then relaxed. One cell's values scatter about the glass's. Springs kept the hot anions from pairing. So fast a quench leaves more disorder than a real glass has, and the composition may really crystallise or unmix. VASP then calculated the cells in r²SCAN+rVV10 at one k-point, without spin. A cell counts as relaxed if no force is over 0.15 eV/Å. A learned potential proposes how the ions follow a strain or a field, and directions in which it slides are pinned. That can leave one cell's modulus a fifth too high. The moduli are Voigt's averages, an upper bound. Neighbours are counted within 1.32 times the cation's usual distance to its three nearest anions, and their means are over the cations. The mean bond length averages each kind of bond's median. The formation energy is from the elements' crystals and molecules, whose runs had their own cutoff and k-meshes, with no correction. The electrons' responses are plain r²SCAN's. The spectrum is of independent electrons on a finer mesh, with the empty bands raised by HSE06's shift. Tauc's line is fitted where α is 30,000 to 200,000 per cm, and no gap is given where it ends well below the cells' lowest transitions. The index is at 633 nm, from ε∞ in a finite field, with that spectrum's dispersion.", "check_against_measurements": {"summary": "Against measurements on dense films and bulk glasses of oxides and oxynitrides, this method's mean error, and its root-mean-square error in a change, were: density 1% low and 5% (45 cases); Young's modulus 18% low and 21% (29 cases); index 1% high and 3% (34 cases); dielectric constant κ 3% low and 37% (76 cases); Tauc gap 13% low and 23% (31 cases, and 1 with no value). Over amorphous materials of all sorts, they were 1% high and 2% for 50 bond lengths, and 1% high and 13% for 53 coordination numbers. No formation energy or thermal conductivity was compared.", "properties": {"density": {"bar": "met", "least_change_taken_as_resolved": "12%"}, "Young's modulus": {"bar": "missed, with an error in a change of 21% (23% among films), against a bar of 11% and 64% for predicting no change", "least_change_taken_as_resolved": "26%"}, "refractive index": {"bar": "missed, with an error in a change of 4.1% among films, against a bar of 3.5% and 19% for predicting no change", "least_change_taken_as_resolved": "7%"}, "dielectric constant κ": {"bar": "missed, with an error in a change of 37% (45% among films), against a bar of 15% and 90% for predicting no change", "least_change_taken_as_resolved": "45%"}, "Tauc gap": {"bar": "missed, with an error in a change of 23%, against a bar of 9% and 39% for predicting no change", "least_change_taken_as_resolved": "26%"}, "mean bond length": {"bar": "missed, with an error in a change of 2.7% among films, against a bar of 2% and 22% for predicting no change", "least_change_taken_as_resolved": "4%"}, "mean coordination number": {"bar": "missed, with an error in a change of 13% (15% among films), against a bar of 10% and 69% for predicting no change", "least_change_taken_as_resolved": "17%"}}}, "atoms_in_the_cell": {"O": 63, "Si": 21, "Y": 14}, "density_g_per_cm3": 3.675, "mean_coordination": 4.914, "mean_bond_length_angstrom": 1.978, "formation_energy_ev_per_atom": -3.324, "static_dielectric_constant": 9.817, "refractive_index": 1.717, "tauc_gap_ev": 6.309, "electronic_dielectric_constant": 2.899, "hse06_gap_between_levels_at_gamma_ev": 5.804, "failures": ["It gave no elastic constants. They came out unstable, which this method's noise can cause."], "structure_from_the_learned_potential": {"cubic_cell_side_angstrom": 10.901, "positions_angstrom": {"O": [[4.789, 0.951, 7.809], [9.65, 6.218, 5.793], [10.603, 1.815, 3.788], [7.444, 7.831, 5.195], [2.517, 10.706, 10.595], [4.003, 3.889, 10.218], [2.03, 7.039, 0.327], [6.552, 4.627, 9.387], [8.647, 2.637, 10.447], [7.913, 6.805, 7.684], [2.282, 2.279, 1.877], [9.479, 5.17, 0.683], [1.483, 0.475, 5.369], [8.665, 3.306, 2.383], [0.481, 2.557, 6.36], [8.275, 5.983, 2.832], [2.685, 7.76, 2.818], [5.23, 7.215, 9.854], [2.136, 3.035, 8.26], [9.338, 8.946, 7.405], [6.024, 4.034, 1.038], [8.327, 3.523, 7.496], [4.801, 6.51, 4.544], [10.672, 2.054, 8.817], [4.479, 1.382, 4.514], [9.85, 0.275, 5.788], [6.332, 10.176, 6.328], [5.339, 9.571, 8.756], [3.87, 3.465, 5.893], [8.825, 3.19, 4.985], [6.424, 2.717, 5.78], [1.5, 4.546, 10.287], [4.466, 6.562, 1.419], [4.612, 7.478, 7.21], [9.49, 0.117, 10.102], [5.112, 1.178, 1.948], [0.617, 9.077, 9.293], [2.061, 10.725, 7.964], [10.831, 4.647, 8.162], [9.241, 9.392, 3.222], [1.001, 9.684, 3.074], [8.091, 8.806, 9.73], [6.776, 7.326, 1.186], [7.994, 1.138, 3.378], [1.457, 5.713, 5.273], [0.82, 7.417, 7.096], [2.915, 5.534, 8.326], [4.799, 9.129, 0.719], [7.11, 10.796, 0.258], [5.774, 2.114, 10.382], [0.003, 1.811, 0.58], [10.691, 4.685, 2.987], [0.143, 8.085, 4.763], [3.035, 9.066, 5.066], [3.032, 8.498, 9.068], [10.647, 7.578, 2.029], [5.806, 10.057, 3.735], [5.283, 3.782, 3.625], [9.662, 6.917, 9.515], [7.33, 0.245, 8.555], [3.306, 10.481, 2.863], [2.598, 5.084, 2.106], [7.264, 5.216, 5.653]], "Si": [[7.72, 3.673, 6.07], [2.036, 9.808, 9.31], [10.613, 8.591, 3.246], [4.767, 0.278, 3.272], [4.565, 8.098, 8.68], [2.529, 9.172, 3.566], [9.036, 2.328, 3.668], [0.302, 6.702, 5.718], [0.11, 1.311, 5.322], [2.705, 4.259, 9.275], [5.965, 10.772, 7.748], [8.086, 6.601, 6.026], [5.679, 3.736, 10.321], [5.346, 7.658, 0.525], [9.286, 4.88, 2.3], [2.802, 6.641, 1.64], [5.056, 2.892, 4.955], [0.455, 3.181, 7.877], [9.921, 1.686, 10.196], [7.993, 10.454, 9.86], [8.826, 7.924, 8.503]], "Y": [[2.973, 1.442, 6.732], [7.238, 1.928, 1.22], [8.017, 10.191, 4.785], [0.843, 3.888, 1.341], [3.414, 5.698, 6.092], [8.914, 7.392, 0.823], [4.851, 0.091, 10.652], [8.71, 4.653, 9.224], [4.032, 3.423, 1.858], [1.413, 0.44, 1.528], [6.128, 5.849, 2.992], [1.112, 6.768, 9.264], [5.19, 8.475, 5.323], [0.427, 9.593, 6.826]]}}, "structure_relaxed_by_dft": {"cubic_cell_side_angstrom": 10.87, "positions_angstrom": {"O": [[4.773, 0.973, 7.755], [9.612, 6.175, 5.783], [10.59, 1.818, 3.74], [7.41, 7.785, 5.148], [2.499, 10.688, 10.565], [3.991, 3.903, 10.2], [2.05, 7.037, 0.319], [6.536, 4.63, 9.337], [8.62, 2.631, 10.424], [7.864, 6.795, 7.647], [2.306, 2.259, 1.854], [9.447, 5.168, 0.678], [1.504, 0.474, 5.309], [8.616, 3.324, 2.389], [0.497, 2.531, 6.335], [8.276, 6.002, 2.841], [2.669, 7.737, 2.831], [5.214, 7.203, 9.842], [2.135, 3.032, 8.24], [9.317, 8.92, 7.358], [6.033, 4.034, 1.026], [8.325, 3.496, 7.494], [4.776, 6.485, 4.538], [10.652, 2.052, 8.797], [4.465, 1.374, 4.512], [9.835, 0.263, 5.733], [6.332, 10.128, 6.32], [5.319, 9.567, 8.745], [3.874, 3.471, 5.882], [8.826, 3.165, 4.989], [6.423, 2.673, 5.773], [1.473, 4.528, 10.269], [4.457, 6.532, 1.439], [4.614, 7.464, 7.195], [9.465, 0.109, 10.071], [5.099, 1.181, 1.948], [0.6, 9.057, 9.265], [2.048, 10.704, 7.927], [10.808, 4.648, 8.119], [9.188, 9.314, 3.171], [0.982, 9.654, 3.081], [8.045, 8.786, 9.687], [6.756, 7.33, 1.21], [7.982, 1.131, 3.361], [1.447, 5.645, 5.255], [0.83, 7.38, 7.061], [2.902, 5.535, 8.316], [4.754, 9.107, 0.745], [7.082, 10.768, 0.268], [5.744, 2.114, 10.347], [10.867, 1.799, 0.594], [10.659, 4.673, 2.996], [0.13, 8.024, 4.732], [2.999, 9.021, 5.09], [3.016, 8.486, 9.034], [10.65, 7.549, 1.984], [5.793, 10.023, 3.725], [5.305, 3.756, 3.612], [9.623, 6.903, 9.476], [7.309, 0.27, 8.531], [3.289, 10.449, 2.877], [2.578, 5.068, 2.116], [7.234, 5.172, 5.633]], "Si": [[7.711, 3.638, 6.068], [2.02, 9.793, 9.279], [10.581, 8.541, 3.219], [4.751, 0.278, 3.268], [4.553, 8.087, 8.665], [2.506, 9.147, 3.581], [9.018, 2.331, 3.651], [0.299, 6.646, 5.694], [0.127, 1.303, 5.272], [2.688, 4.256, 9.262], [5.946, 10.76, 7.723], [8.049, 6.565, 5.998], [5.668, 3.739, 10.28], [5.322, 7.642, 0.546], [9.262, 4.885, 2.297], [2.792, 6.623, 1.647], [5.058, 2.879, 4.949], [0.46, 3.176, 7.845], [9.895, 1.68, 10.17], [7.96, 10.431, 9.834], [8.786, 7.908, 8.461]], "Y": [[2.952, 1.455, 6.699], [7.209, 1.932, 1.226], [7.991, 10.151, 4.751], [0.846, 3.863, 1.358], [3.399, 5.691, 6.09], [8.881, 7.396, 0.825], [4.818, 0.105, 10.653], [8.698, 4.648, 9.215], [4.036, 3.433, 1.849], [1.404, 0.43, 1.533], [6.133, 5.84, 3.013], [1.1, 6.756, 9.243], [5.171, 8.448, 5.308], [0.443, 9.552, 6.779]]}}, "run_times": ["melt and quench on the learned potential PET-MAD-S 1.6 (with VASP's single points, to correct its pressure), 6 runs (98 atoms): 3,330 to 7,693 s each on 4 vCPUs (AMD EPYC, Intel Xeon).", "r²SCAN+rVV10 relaxation in VASP, 6 runs (98 atoms): 235 to 2,274 s each on 16 vCPUs (AMD EPYC, Intel Xeon).", "r²SCAN response to a field in VASP, 4 runs (98 atoms): 1,045 to 2,505 s each on 16 vCPUs (AMD EPYC).", "r²SCAN+rVV10 force constants in VASP, 4 runs (98 atoms): 456 to 819 s each on 16 vCPUs (AMD EPYC, Intel Xeon).", "r²SCAN+rVV10 elastic constants in VASP, 5 runs (98 atoms): 808 to 1,265 s each on 16 vCPUs (AMD EPYC, Intel Xeon).", "HSE06 levels in VASP, 4 runs (98 atoms): 163 to 235 s each on 16 vCPUs (AMD EPYC, Intel Xeon).", "r²SCAN optical spectrum in VASP, 4 runs (98 atoms): 600 to 787 s each on 16 vCPUs (AMD EPYC).", "r²SCAN+rVV10 elastic constants in VASP, with no result: 1,399 s on 16 vCPUs (AMD EPYC)."]}